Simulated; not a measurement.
{"material": "amorphous Si₅₅B₂₃Al₂₂ oxide", "family": "silicate glasses and oxynitrides", "design": {"base": "Si", "second": "Al", "second_percent": 22, "third": "B", "third_percent": 23, "fourth": null, "fourth_percent": 0, "nitrogen": 0}, "nominal_atomic_percent": {"Al": 7.93, "B": 8.29, "O": 63.96, "Si": 19.82}, "method": "One cell of this glass, which learned potentials quenched from the melt and DFT then relaxed. One cell's values scatter about the glass's. Springs kept the hot anions from pairing. So fast a quench leaves more disorder than a real glass has, and the composition may really crystallise or unmix. VASP then calculated the cells in r²SCAN+rVV10 at one k-point, without spin. A cell counts as relaxed if no force is over 0.15 eV/Å. A learned potential proposes how the ions follow a strain or a field, and directions in which it slides are pinned. That can leave one cell's modulus a fifth too high. The moduli are Voigt's averages, an upper bound. Neighbours are counted within 1.32 times the cation's usual distance to its three nearest anions, and their means are over the cations. The mean bond length averages each kind of bond's median. The formation energy is from the elements' crystals and molecules, whose runs had their own cutoff and k-meshes, with no correction. The electrons' responses are plain r²SCAN's. The spectrum is of independent electrons on a finer mesh, with the empty bands raised by HSE06's shift. Tauc's line is fitted where α is 30,000 to 200,000 per cm, and no gap is given where it ends well below the cells' lowest transitions. The index is at 633 nm, from ε∞ in a finite field, with that spectrum's dispersion.", "check_against_measurements": {"summary": "Against measurements on dense films and bulk glasses of oxides and oxynitrides, this method's mean error, and its root-mean-square error in a change, were: density 1% low and 5% (45 cases); Young's modulus 18% low and 21% (29 cases); index 1% high and 3% (34 cases); dielectric constant κ 3% low and 37% (76 cases); Tauc gap 13% low and 23% (31 cases, and 1 with no value). Over amorphous materials of all sorts, they were 1% high and 2% for 50 bond lengths, and 1% high and 13% for 53 coordination numbers. No formation energy or thermal conductivity was compared.", "properties": {"density": {"bar": "met", "least_change_taken_as_resolved": "12%"}, "Young's modulus": {"bar": "missed, with an error in a change of 21% (23% among films), against a bar of 11% and 64% for predicting no change", "least_change_taken_as_resolved": "26%"}, "refractive index": {"bar": "missed, with an error in a change of 4.1% among films, against a bar of 3.5% and 19% for predicting no change", "least_change_taken_as_resolved": "7%"}, "dielectric constant κ": {"bar": "missed, with an error in a change of 37% (45% among films), against a bar of 15% and 90% for predicting no change", "least_change_taken_as_resolved": "57%"}, "Tauc gap": {"bar": "missed, with an error in a change of 23%, against a bar of 9% and 39% for predicting no change", "least_change_taken_as_resolved": "26%"}, "mean bond length": {"bar": "missed, with an error in a change of 2.7% among films, against a bar of 2% and 22% for predicting no change", "least_change_taken_as_resolved": "4%"}, "mean coordination number": {"bar": "missed, with an error in a change of 13% (15% among films), against a bar of 10% and 69% for predicting no change", "least_change_taken_as_resolved": "17%"}}}, "atoms_in_the_cell": {"Al": 8, "B": 8, "O": 64, "Si": 20}, "density_g_per_cm3": 2.161, "youngs_modulus_gpa": 56.696, "mean_coordination": 3.806, "mean_bond_length_angstrom": 1.609, "formation_energy_ev_per_atom": -2.888, "bulk_modulus_gpa": 33.65, "shear_modulus_gpa": 23.252, "failures": [], "structure_from_the_learned_potential": {"cubic_cell_side_angstrom": 11.304, "positions_angstrom": {"Al": [[3.42, 8.414, 6.321], [2.188, 9.27, 1.803], [10.641, 2.877, 4.085], [0.032, 1.844, 11.22], [3.991, 0.678, 2.396], [0.782, 4.895, 0.486], [6.126, 8.697, 6.318], [0.044, 11.115, 2.384]], "B": [[1.58, 4.725, 4.23], [6.281, 4.308, 4.178], [4.033, 10.602, 4.914], [0.833, 3.632, 9.315], [8.362, 8.232, 5.152], [2.328, 6.372, 2.34], [9.861, 4.285, 6.319], [6.676, 1.677, 7.353]], "O": [[11.265, 8.582, 7.548], [0.132, 9.936, 5.308], [9.442, 10.373, 6.733], [4.665, 6.617, 0.394], [11.253, 6.165, 1.255], [4.203, 4.892, 7.895], [1.538, 6.463, 7.68], [4.681, 9.608, 5.694], [1.602, 4.815, 5.581], [9.474, 3.449, 2.981], [8.399, 10.113, 10.908], [3.357, 4.66, 10.309], [5.982, 4.614, 5.469], [2.61, 7.656, 2.153], [4.722, 4.116, 1.214], [5.277, 1.531, 1.64], [1.419, 10.14, 3.153], [5.534, 3.375, 3.523], [5.353, 3.072, 9.82], [0.831, 0.86, 1.179], [9.578, 7.943, 5.719], [10.658, 5.213, 6.927], [0.619, 3.21, 1.106], [3.406, 10.573, 1.26], [7.249, 3.343, 1.509], [1.328, 3.862, 8.04], [0.777, 9.428, 0.799], [4.931, 7.06, 9.204], [9.271, 7.669, 0.13], [0.693, 2.359, 9.735], [0.076, 1.415, 3.353], [7.354, 4.914, 3.597], [2.434, 5.469, 1.183], [4.308, 9.078, 10.724], [1.074, 8.16, 9.805], [7.211, 7.655, 5.51], [2.731, 1.865, 2.616], [8.31, 9.299, 4.271], [4.541, 11.109, 3.807], [6.978, 9.715, 7.413], [2.617, 8.786, 7.775], [7.55, 0.921, 6.638], [0.544, 4.709, 10.114], [6.727, 8.055, 10.798], [2.116, 5.77, 3.526], [7.661, 8.975, 1.77], [10.374, 3.183, 5.725], [6.67, 3.027, 7.362], [4.832, 7.358, 6.708], [2.153, 10.535, 10.214], [10.827, 10.365, 9.917], [9.766, 1.148, 11.045], [0.973, 3.629, 3.597], [2.719, 10.849, 5.317], [8.588, 0.18, 8.847], [2.285, 8.337, 5.006], [9.765, 7.76, 2.695], [6.648, 5.667, 7.738], [8.74, 5.532, 1.497], [4.486, 0.439, 10.35], [5.776, 0.992, 8.153], [8.532, 4.553, 6.281], [3.459, 2.343, 8.651], [9.809, 10.434, 2.435]], "Si": [[7.015, 4.463, 6.705], [1.299, 7.975, 8.205], [9.784, 6.766, 1.398], [8.09, 10.886, 7.426], [9.405, 11.145, 10.193], [8.253, 4.281, 2.385], [10.424, 9.182, 6.336], [4.805, 1.606, 9.28], [0.965, 5.081, 7.057], [8.915, 9.163, 2.791], [5.143, 6.218, 7.872], [1.617, 9.777, 4.763], [0.818, 9.611, 10.494], [1.21, 2.214, 2.344], [5.712, 3.031, 1.922], [8.011, 8.696, 0.212], [5.18, 7.728, 10.63], [3.905, 5.2, 0.419], [3.61, 10.516, 10.888], [4.033, 3.815, 9.098]]}}, "structure_relaxed_by_dft": {"cubic_cell_side_angstrom": 11.321, "positions_angstrom": {"Al": [[3.426, 8.43, 6.336], [2.188, 9.29, 1.814], [10.66, 2.88, 4.066], [0.045, 1.845, 11.236], [4.008, 0.675, 2.391], [0.786, 4.904, 0.488], [6.126, 8.718, 6.336], [0.058, 11.134, 2.382]], "B": [[1.582, 4.733, 4.235], [6.3, 4.312, 4.177], [4.034, 10.622, 4.924], [0.837, 3.636, 9.333], [8.373, 8.245, 5.169], [2.323, 6.389, 2.341], [9.868, 4.288, 6.317], [6.677, 1.676, 7.37]], "O": [[11.287, 8.596, 7.565], [0.125, 9.93, 5.312], [9.448, 10.374, 6.751], [4.67, 6.622, 0.387], [11.281, 6.18, 1.256], [4.2, 4.911, 7.914], [1.538, 6.472, 7.688], [4.685, 9.628, 5.713], [1.608, 4.817, 5.587], [9.504, 3.452, 2.948], [8.406, 10.137, 10.926], [3.348, 4.665, 10.324], [5.997, 4.62, 5.47], [2.607, 7.673, 2.147], [4.718, 4.117, 1.206], [5.292, 1.532, 1.631], [1.424, 10.164, 3.163], [5.545, 3.388, 3.513], [5.351, 3.078, 9.837], [0.842, 0.862, 1.175], [9.588, 7.947, 5.743], [10.681, 5.209, 6.927], [0.635, 3.215, 1.1], [3.403, 10.592, 1.266], [7.254, 3.37, 1.498], [1.338, 3.877, 8.058], [0.775, 9.447, 0.813], [4.964, 7.077, 9.221], [9.3, 7.7, 0.141], [0.712, 2.357, 9.753], [0.086, 1.417, 3.345], [7.386, 4.908, 3.602], [2.434, 5.478, 1.184], [4.324, 9.095, 10.743], [1.07, 8.164, 9.828], [7.209, 7.682, 5.519], [2.75, 1.867, 2.605], [8.342, 9.316, 4.285], [4.534, 11.123, 3.809], [6.984, 9.728, 7.437], [2.621, 8.793, 7.793], [7.556, 0.917, 6.656], [0.529, 4.708, 10.137], [6.742, 8.065, 10.84], [2.101, 5.787, 3.528], [7.686, 8.994, 1.785], [10.374, 3.191, 5.7], [6.661, 3.027, 7.369], [4.837, 7.377, 6.729], [2.152, 10.531, 10.235], [10.837, 10.369, 9.945], [9.793, 1.156, 11.056], [0.978, 3.634, 3.595], [2.715, 10.865, 5.335], [8.612, 0.184, 8.859], [2.296, 8.358, 5.015], [9.788, 7.772, 2.707], [6.649, 5.667, 7.749], [8.762, 5.556, 1.5], [4.465, 0.449, 10.368], [5.779, 0.99, 8.179], [8.538, 4.548, 6.315], [3.458, 2.351, 8.651], [9.845, 10.446, 2.432]], "Si": [[7.017, 4.461, 6.716], [1.3, 7.983, 8.224], [9.811, 6.787, 1.402], [8.1, 10.899, 7.446], [9.419, 11.165, 10.213], [8.275, 4.294, 2.374], [10.438, 9.188, 6.354], [4.798, 1.609, 9.294], [0.969, 5.088, 7.062], [8.944, 9.183, 2.804], [5.151, 6.232, 7.887], [1.615, 9.795, 4.774], [0.811, 9.616, 10.521], [1.227, 2.218, 2.339], [5.719, 3.038, 1.911], [8.03, 8.721, 0.223], [5.195, 7.743, 10.653], [3.903, 5.207, 0.417], [3.611, 10.528, 10.91], [4.03, 3.823, 9.11]]}}, "run_times": ["melt and quench on the learned potential PET-MAD-S 1.6 (with VASP's single points, to correct its pressure), 6 runs (97 to 100 atoms): 4,349 to 8,444 s each on 4 vCPUs (AMD EPYC).", "r²SCAN+rVV10 relaxation in VASP, 6 runs (97 to 100 atoms): 252 to 565 s each on 16 vCPUs (AMD EPYC, Intel Xeon).", "r²SCAN response to a field in VASP, 4 runs (97 to 100 atoms): 727 to 1,566 s each on 16 vCPUs (AMD EPYC, Intel Xeon).", "r²SCAN response to a field in VASP (again, by damped steps, as the Born charges had missed their sum rule), 3 runs (100 atoms): 1,271 to 2,083 s each on 16 vCPUs (AMD EPYC, Intel Xeon).", "r²SCAN+rVV10 force constants in VASP, 4 runs (97 to 100 atoms): 395 to 726 s each on 16 vCPUs (AMD EPYC, Intel Xeon).", "r²SCAN+rVV10 elastic constants in VASP, 6 runs (97 to 100 atoms): 654 to 1,233 s each on 16 vCPUs (AMD EPYC).", "HSE06 levels in VASP, 4 runs (97 to 100 atoms): 77 to 182 s each on 16 vCPUs (AMD EPYC, Intel Xeon).", "r²SCAN optical spectrum in VASP, 4 runs (97 to 100 atoms): 360 to 509 s each on 16 vCPUs (AMD EPYC, Intel Xeon)."]}